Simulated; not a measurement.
{"formula": "PdTe2O5", "space_group": "C2/c", "property": "band gap", "method": {"name": "HSE06, without phonons or spin–orbit coupling, but for the values that name the coupling", "program": "dft", "known_error": "We have no test on such crystals, and in our tests on nine compounds of Pd, Pt or Ir without moments, none an oxide, fluoride or chloride, HSE06 missed the measured gap by 0.3 eV on average, either way."}, "notes": ["If this gap lies between the filled and the empty d levels of Pd, excitations within that shell can absorb light far below it.", "The change that spin–orbit coupling makes to the gap is from HSE06 made self-consistent with it.", "Coordinates of k are in the reciprocal axes of the conventional cell."], "structure": {"cell": {"a": 12.422, "b": 5.406, "c": 7.456, "beta": 111.59}, "sites": [["Pd", "4a", 0, 0, 0], ["Te", "8f", 0.1546, 0.4616, 0.3411], ["O", "4e", 0, 0.5896, 0.25], ["O", "8f", 0.1307, 0.2402, 0.1363], ["O", "8f", 0.1368, 0.2312, 0.5223]], "relaxed_in": "r²SCAN+rVV10", "starting_structure": "a calculated one from the Open Quantum Materials Database"}, "values": {"band_gap_eV": 2.59, "gap_type": "direct", "valence_top_at": "zone-boundary point k = (0.5, 0.5, 0)", "conduction_bottom_at": "zone-boundary point k = (0.5, 0.5, 0)", "least_direct_gap_eV": 2.59, "band_gap_with_spin_orbit_eV": 2.57, "least_direct_gap_with_spin_orbit_eV": 2.57}, "ground_state": {"method": "r²SCAN+rVV10", "program": "dft", "energy_above_hull_meV_per_atom": 72, "band_gap_eV": 1.05, "band_gap_with_spin_orbit_eV": 1.03, "magnetic_order": "none"}, "run_times": {"this_property": ["HSE06 single point with band energies, 2 runs (16 atoms): 10 s (16 k-points, bands at 1 k-point) and 24 s (60 k-points, bands at 4 k-points) on 16 vCPUs (AMD EPYC).", "HSE06+SOC single point with band energies (16 atoms, 16 k-points, bands at 1 k-point): 67 s on 16 vCPUs (AMD EPYC).", "Together these used 27 vCPU-minutes."]}}